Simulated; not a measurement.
{"formula": "InAlP2", "space_group": "P-4m2", "property": "a dopant's or impurity's charge states, levels and formation energy", "of": {"defect": "Rh on In's site"}, "series": ["Guests on In's site in InAlP2 (P-4m2)", "Rh on In's site in different crystals"], "results": {"r²SCAN": {"method": {"name": "r²SCAN supercell at one k-point, searched from several starting structures in PBEsol, corrected for its size, and set against HSE06's band edges, with the energies of the states that are stable or nearly so from a larger supercell of 96 atoms", "program": "VASP 6.6.1 for the supercells and the alignment of the band edges, and our DFT code for the host's permittivities, gap in HSE06 and competing phases, with our own scripts for the search, the relaxations and the size correction", "known_error": "As it's run here, against 33 measured levels of 4d and 5d metals on a site (21 in Si or Ge), this method was 0.18 eV off on average, or 14% of the gap (35% at worst), and mostly too high, where guessing mid-gap is 26% off. Any that it didn't find in the gap (5) count as at its edge. That passed our mark. The tests of the method as it's run here weren't blind: the calculation, and our rules for which values count, were refined after results on those cases had been seen, though nothing was fitted to them. Formation energies were checked only for 8 interstitial 3d metals in Si, and were 0.43 eV (16%) from measured ones on average, and mostly too low.", "formation_energies": "They are VASP's, all lowered by 0.01 eV, which is our DFT code's difference from it on single points at a charge of 0, each with its own elements. That is because VASP's PAW files here are lighter."}, "values": {"host_band_gap_in_HSE06_eV": 2.27, "stable_charges": [2, 1, 0, -1, -2], "transition_levels": [{"charges": "+2/+1", "above_valence_band_eV": 0.16, "below_conduction_band_eV": 2.1}, {"charges": "+1/0", "above_valence_band_eV": 0.7, "below_conduction_band_eV": 1.57}, {"charges": "0/-1", "above_valence_band_eV": 1.27, "below_conduction_band_eV": 1.0}, {"charges": "-1/-2", "above_valence_band_eV": 1.88, "below_conduction_band_eV": 0.39}], "formation_energy_with_fermi_level_at_valence_band_top_eV": {"+2": 1.82, "+1": 1.99, "0": 2.68, "-1": 3.95, "-2": 5.83, "-3": 8.53}, "formation_energy_with_fermi_level_in_mid_gap_eV": 2.68, "growth_for_these_energies": {"favours_the_defect": "most", "chemical_potentials_from_elements_at_0_K_eV": {"Rh": -1.3, "In": -0.3}, "in_equilibrium_with": ["the phases into which the crystal would decompose, in its place", "solid InP from the Materials Project", "solid AlP from the Materials Project", "solid RhP₂ from the Materials Project", "solid RhAl from the Materials Project"]}, "unpaired_electrons": {"+2": 0, "+1": 1, "0": null, "-1": null, "-2": null}}, "bader_charges": {"method": "Bader's partition of r²SCAN's density in our DFT code, on VASP's structures and spins, in units of e. They are usually much smaller than formal charges.", "by_the_cell's_charge": {"+2": {"guest": 0.04, "atom_that_it_replaces": 0.97, "nearest_neighbours": [{"element": "P", "count": 4, "mean_charge": -1.09, "in_the_perfect_crystal": -1.58}]}, "+1": {"guest": 0.06, "atom_that_it_replaces": 0.97, "nearest_neighbours": [{"element": "P", "count": 4, "mean_charge": -1.21, "in_the_perfect_crystal": -1.58}]}, "0": {"guest": 0.0, "atom_that_it_replaces": 0.97, "nearest_neighbours": [{"element": "P", "count": 4, "mean_charge": -1.3, "in_the_perfect_crystal": -1.58}]}, "−1": {"guest": -0.03, "atom_that_it_replaces": 0.97, "nearest_neighbours": [{"element": "P", "count": 4, "mean_charge": -1.41, "in_the_perfect_crystal": -1.58}]}, "−2": {"guest": -0.06, "atom_that_it_replaces": 0.97, "nearest_neighbours": [{"element": "P", "count": 4, "mean_charge": -1.51, "in_the_perfect_crystal": -1.58}]}}}, "second_code": {"method": "Our DFT code repeated the stable states in r²SCAN as single points on VASP's structures and spins, with its own PAW files and its own energies of the elements. It then searched each for a lower electronic state, with the spin free and the atoms held. The structures, the band edges, any change in a larger supercell and any hydrogen-like estimate are taken from the first calculation, so those aren't checked.", "levels_above_valence_band": {"(+2/+1)": {"VASP_eV": 0.16, "dft_eV": 0.17, "difference_as_percent_of_the_gap": 0.4}, "(+1/0)": {"VASP_eV": 0.7, "dft_eV": 0.71, "difference_as_percent_of_the_gap": 0.4}, "(0/−1)": {"VASP_eV": 1.27, "dft_eV": 1.26, "difference_as_percent_of_the_gap": -0.3}, "(−1/−2)": {"VASP_eV": 1.88, "dft_eV": 1.86, "difference_as_percent_of_the_gap": -0.6}}, "formation_energy_from_the_elements_in_mid_gap": {"VASP_eV": 1.69, "dft_eV": 1.68, "difference_as_percent": -0.4}, "search_by_charge": {"+2": "It found no state more than 0.05 eV lower.", "+1": "It found no state more than 0.05 eV lower.", "0": "It found no state more than 0.05 eV lower.", "−1": "It found no state more than 0.05 eV lower.", "−2": "It found no state more than 0.05 eV lower."}}, "g0w0": {"method": "Our DFT code ran G₀W₀ from r²SCAN, without spin–orbit coupling, on the host's own cell, with a k-mesh of 4×4×3, and on the defect's closed shells, with the supercell's 48 sites and one k-point. A closed shell's quasiparticle gives the level with the atoms held, and our own code corrects that for the cell's size, taking its charge as a point. VASP's energy of the relaxation that follows is added where an electron leaves, and subtracted where one arrives. A level that takes several electrons at once is the mean of its steps. These levels weren't converged in the cell's size or checked against measurements, and a d or f level can depend strongly on the functional from which G₀W₀ starts.", "host's_gap_eV": 2.49, "levels": {"(+2/+1)": {"r²SCAN's_level_as_percent_of_HSE06's_gap": 7, "G₀W₀'s_level_above_its_valence_band_eV": 0.15, "as_percent_of_its_gap": 6, "steps": [{"from_charge": 2, "to_charge": 1, "G₀W₀'s_level_with_the_atoms_held_eV": 0.23, "r²SCAN's_relaxation_energy_eV": 0.21, "change_in_a_larger_supercell_eV": 0.13}]}, "(+1/0)": {"r²SCAN's_level_as_percent_of_HSE06's_gap": 31, "doubt": "Our DFT code warned of this quasiparticle, or it mixes several of r²SCAN's orbitals.", "G₀W₀'s_level_above_its_valence_band_eV": 0.81, "as_percent_of_its_gap": 33, "steps": [{"from_charge": 0, "to_charge": 1, "G₀W₀'s_level_with_the_atoms_held_eV": 0.56, "r²SCAN's_relaxation_energy_eV": 0.17, "change_in_a_larger_supercell_eV": 0.09}]}, "(0/−1)": {"r²SCAN's_level_as_percent_of_HSE06's_gap": 56, "G₀W₀'s_level_above_its_valence_band_eV": 1.35, "as_percent_of_its_gap": 54, "steps": [{"from_charge": 0, "to_charge": -1, "G₀W₀'s_level_with_the_atoms_held_eV": 1.63, "r²SCAN's_relaxation_energy_eV": 0.19, "change_in_a_larger_supercell_eV": -0.09}]}}}}, "HSE06": {"method": {"name": "HSE06 supercell at one k-point, with the atoms relaxed from where r²SCAN left them after a search in PBEsol, and also from where the other hybrid did, and corrected for its size, with r²SCAN's changes of energy in a larger supercell of 96 atoms", "program": "Our DFT code, after the semilocal runs in VASP 6.6.1, with our own scripts for the search, the relaxations and the size correction", "known_error": "As it's run here, against 33 measured levels of 4d and 5d metals on a site (21 in Si or Ge), this method was 0.12 eV off on average, or 10% of the gap (32% at worst), and mostly too high, where guessing mid-gap is 26% off. Any that it didn't find in the gap (6) count as at its edge. That passed our mark. The tests of the method as it's run here weren't blind: the calculation, and our rules for which values count, were refined after results on those cases had been seen, though nothing was fitted to them."}, "values": {"host_band_gap_eV": 2.27, "stable_charges": [2, 1, 0, -1, -2], "transition_levels": [{"charges": "+2/+1", "above_valence_band_eV": 0.01, "below_conduction_band_eV": 2.26}, {"charges": "+1/0", "above_valence_band_eV": 0.56, "below_conduction_band_eV": 1.71}, {"charges": "0/-1", "above_valence_band_eV": 1.18, "below_conduction_band_eV": 1.09}, {"charges": "-1/-2", "above_valence_band_eV": 1.82, "below_conduction_band_eV": 0.45}], "capture_of_a_carrier": {"charge_before": -1, "captures": "hole", "zero_phonon_line_eV": 1.18, "relaxation_energy_eV": 0.19, "mean_phonon_energy_meV": 35, "huang_rhys_factor": 5.4, "classical_barrier_to_nonradiative_capture_eV": 1.27, "emission_peak_if_radiative_eV": 0.99, "emission_width_at_300_K_eV": 0.25}}}, "DD-RSH-CAM": {"method": {"name": "DD-RSH-CAM supercell at one k-point, with the atoms relaxed from where r²SCAN left them after a search in PBEsol, and corrected for its size, with r²SCAN's changes of energy in a larger supercell of 96 atoms", "program": "Our DFT code, after the semilocal runs in VASP 6.6.1, with our own scripts for the search, the relaxations and the size correction", "known_error": "As it's run here, against 31 measured levels of 4d and 5d metals on a site (21 in Si or Ge), this method was 0.17 eV off on average, or 13% of the gap (32% at worst), and mostly too high, where guessing mid-gap is 25% off. Any that it didn't find in the gap (6) count as at its edge. That passed our mark. It gave no value for 2 more. The tests of the method as it's run here weren't blind: the calculation, and our rules for which values count, were refined after results on those cases had been seen, though nothing was fitted to them."}, "values": {"host_band_gap_eV": 2.38, "stable_charges": [2, 1, 0, -1, -2], "transition_levels": [{"charges": "+2/+1", "above_valence_band_eV": 0.05, "below_conduction_band_eV": 2.33}, {"charges": "+1/0", "above_valence_band_eV": 0.64, "below_conduction_band_eV": 1.74}, {"charges": "0/-1", "above_valence_band_eV": 1.02, "below_conduction_band_eV": 1.36}, {"charges": "-1/-2", "above_valence_band_eV": 1.99, "below_conduction_band_eV": 0.39}], "capture_of_a_carrier": {"charge_before": 1, "captures": "electron", "zero_phonon_line_eV": 1.74, "relaxation_energy_eV": 0.19, "mean_phonon_energy_meV": 33, "huang_rhys_factor": 5.8, "classical_barrier_to_nonradiative_capture_eV": 3.16, "emission_peak_if_radiative_eV": 1.55, "emission_width_at_300_K_eV": 0.25}}}}, "formation_energy_from_the_elements_in_mid_gap": {"about": "The guest comes from its element at 0 K, and any atom that it replaces returns to its own, so no compound limits their chemical potentials. The Fermi level is in the middle of HSE06's gap, and each method has its own lowest charge there. The elements have r²SCAN's structures and magnetic orders in each method, but for weak moments and moves worth under 0.05 eV, and any change that r²SCAN found in a larger supercell is added in each. Unless it's noted otherwise, the r²SCAN and rev-vdW-DF2 values are VASP's, shifted by our DFT code's difference from it on single points in r²SCAN. The HSE06 value comes from the same code and supercells as its levels, with no dispersion forces. The rev-vdW-DF2 value comes from single points in VASP on r²SCAN's structures and spins, at each charge within 0.5 eV of the lowest in r²SCAN. HSE06's and rev-vdW-DF2's formation energies haven't been checked against measurements. HSE06's value rests on elemental Rh, and a hybrid is poorly suited to a metal with partly filled d bands.", "r²SCAN": {"program": "VASP, shifted towards our DFT code", "charge": 0, "energy_eV": 1.68}, "HSE06": {"program": "our DFT code", "charge": 0, "energy_eV": 1.39, "by_charge_with_fermi_level_at_valence_band_top_eV": {"+2": 0.82, "+1": 0.83, "0": 1.39, "−1": 2.57, "−2": 4.38}}, "rev-vdW-DF2": {"program": "VASP, shifted towards our DFT code", "charge": 0, "energy_eV": 1.35}, "agreement": {"on_the_sign": "they agree", "spread_eV": 0.33, "spread_as_percent_of_the_mean_size": 22}}, "explaining_quantities": {"about": "These are for the first supercell, and the charges that came out stable, except those whose energy is only an estimate. Each functional relaxes from the last one's structure, and stops once it's predicted to gain under 8 meV more (16 in r²SCAN, after its first step), so distances may be a few hundredths of an Å off its own minimum, or still the last one's. One k-point can split bonds that should be equal, by as much as 6% for a soft centre in a narrow gap, and so a splitting of that size doesn't show a real distortion. A guest's move off its site may be false too. Orbitals are Kohn–Sham ones at the supercell's one k-point, which misses the band edges, and count from that functional's own valence-band top with no correction for the cell's charge, so they aren't transition levels. The nearest atoms needn't all be bonded.", "host_band_edges_on_r²SCAN's_structure_with_the_mean_potentials_aligned": {"r²SCAN": {"valence_band_top_eV": 0.0, "conduction_band_bottom_eV": 1.92}, "HSE06": {"valence_band_top_eV": -0.27, "conduction_band_bottom_eV": 2.0}}, "host_static_permittivity_in_r²SCAN_principal_values": [10.9, 10.9, 11.0], "r²SCAN": {"moments_and_shares": "within VASP's atomic spheres", "nearest_atoms_of_the_replaced_atom_Å": {"P": [2.54, 2.54, 2.54, 2.54]}, "by_charge": {"+2": {"nearest_atoms_Å": {"P": [2.29, 2.3, 2.3, 2.31]}, "guest_off_its_site_Å": 0.02, "largest_move_of_a_host_atom_Å": 0.27, "the_cell's_moment_μB": 0, "highest_filled_orbital": {"eV": -0.39, "percent_on_the_guest": 1}, "lowest_empty_orbital": {"eV": 0.29, "percent_on_the_guest": 48}}, "+1": {"nearest_atoms_Å": {"P": [2.32, 2.32, 2.32, 2.32]}, "guest_off_its_site_Å": 0.01, "largest_move_of_a_host_atom_Å": 0.25, "the_cell's_moment_μB": 1, "moment_on_the_guest_μB": 0.43, "highest_filled_orbital": {"eV": 0.06, "percent_on_the_guest": 46}, "lowest_empty_orbital": {"eV": 0.54, "percent_on_the_guest": 57}}, "0": {"is_settled": false, "nearest_atoms_Å": {"P": [2.32, 2.33, 2.33, 2.33]}, "guest_off_its_site_Å": 0.03, "largest_move_of_a_host_atom_Å": 0.28, "the_cell's_moment_μB": 0, "highest_filled_orbital": {"eV": 0.44, "percent_on_the_guest": 58}, "lowest_empty_orbital": {"eV": 1.04, "percent_on_the_guest": 52}}, "-1": {"is_settled": false, "nearest_atoms_Å": {"P": [2.31, 2.31, 2.36, 2.37]}, "guest_off_its_site_Å": 0.03, "largest_move_of_a_host_atom_Å": 0.26, "the_cell's_moment_μB": 1, "moment_on_the_guest_μB": 0.45, "highest_filled_orbital": {"eV": 0.91, "percent_on_the_guest": 53}, "lowest_empty_orbital": {"eV": 1.36, "percent_on_the_guest": 55}}, "-2": {"is_settled": false, "nearest_atoms_Å": {"P": [2.34, 2.35, 2.35, 2.35]}, "guest_off_its_site_Å": 0.03, "largest_move_of_a_host_atom_Å": 0.23, "the_cell's_moment_μB": 2, "moment_on_the_guest_μB": 0.94, "highest_filled_orbital": {"eV": 1.23, "percent_on_the_guest": 54}, "lowest_empty_orbital": {"eV": 1.83, "percent_on_the_guest": 62}}}}, "HSE06": {"moments_and_shares": "Hirshfeld's and Voronoi's, in our DFT code", "nearest_atoms_of_the_replaced_atom_Å": {"P": [2.54, 2.54, 2.54, 2.54]}, "by_charge": {"+2": {"nearest_atoms_Å": {"P": [2.28, 2.29, 2.29, 2.29]}, "guest_off_its_site_Å": 0.02, "largest_move_of_a_host_atom_Å": 0.27, "the_cell's_moment_μB": 0, "highest_filled_orbital": {"eV": -0.42, "percent_on_the_guest": 0}, "lowest_empty_orbital": {"eV": 0.69, "percent_on_the_guest": 29}}, "+1": {"nearest_atoms_Å": {"P": [2.31, 2.31, 2.32, 2.32]}, "guest_off_its_site_Å": 0.02, "largest_move_of_a_host_atom_Å": 0.25, "the_cell's_moment_μB": 1, "moment_on_the_guest_μB": 0.47, "highest_filled_orbital": {"eV": -0.09, "percent_on_the_guest": 22}, "lowest_empty_orbital": {"eV": 0.99, "percent_on_the_guest": 36}}, "0": {"nearest_atoms_Å": {"P": [2.32, 2.32, 2.32, 2.33]}, "guest_off_its_site_Å": 0.04, "largest_move_of_a_host_atom_Å": 0.28, "the_cell's_moment_μB": 0, "highest_filled_orbital": {"eV": 0.24, "percent_on_the_guest": 31}, "lowest_empty_orbital": {"eV": 1.5, "percent_on_the_guest": 32}}, "-1": {"nearest_atoms_Å": {"P": [2.31, 2.31, 2.37, 2.38]}, "guest_off_its_site_Å": 0.02, "largest_move_of_a_host_atom_Å": 0.27, "the_cell's_moment_μB": 1, "moment_on_the_guest_μB": 0.5, "highest_filled_orbital": {"eV": 0.77, "percent_on_the_guest": 28}, "lowest_empty_orbital": {"eV": 1.85, "percent_on_the_guest": 34}}, "-2": {"nearest_atoms_Å": {"P": [2.36, 2.36, 2.36, 2.36]}, "guest_off_its_site_Å": 0.03, "largest_move_of_a_host_atom_Å": 0.22, "the_cell's_moment_μB": 2, "moment_on_the_guest_μB": 1.08, "highest_filled_orbital": {"eV": 1.1, "percent_on_the_guest": 30}, "lowest_empty_orbital": {"eV": 2.43, "percent_on_the_guest": 37}}}}, "DD-RSH-CAM": {"moments_and_shares": "Hirshfeld's and Voronoi's, in our DFT code", "nearest_atoms_of_the_replaced_atom_Å": {"P": [2.54, 2.54, 2.54, 2.54]}, "by_charge": {"+2": {"nearest_atoms_Å": {"P": [2.27, 2.28, 2.28, 2.28]}, "guest_off_its_site_Å": 0.02, "largest_move_of_a_host_atom_Å": 0.28, "the_cell's_moment_μB": 0, "highest_filled_orbital": {"eV": -0.41, "percent_on_the_guest": 0}, "lowest_empty_orbital": {"eV": 0.87, "percent_on_the_guest": 28}}, "+1": {"nearest_atoms_Å": {"P": [2.31, 2.31, 2.31, 2.32]}, "guest_off_its_site_Å": 0.02, "largest_move_of_a_host_atom_Å": 0.26, "the_cell's_moment_μB": 1, "moment_on_the_guest_μB": 0.57, "highest_filled_orbital": {"eV": -0.17, "percent_on_the_guest": 18}, "lowest_empty_orbital": {"eV": 1.26, "percent_on_the_guest": 27}}, "0": {"nearest_atoms_Å": {"P": [2.31, 2.32, 2.32, 2.32]}, "guest_off_its_site_Å": 0.04, "largest_move_of_a_host_atom_Å": 0.29, "the_cell's_moment_μB": 0, "highest_filled_orbital": {"eV": 0.16, "percent_on_the_guest": 28}, "lowest_empty_orbital": {"eV": 1.7, "percent_on_the_guest": 31}}, "-1": {"nearest_atoms_Å": {"P": [2.39, 2.39, 2.39, 2.39]}, "guest_off_its_site_Å": 0.01, "largest_move_of_a_host_atom_Å": 0.16, "the_cell's_moment_μB": 3, "moment_on_the_guest_μB": 1.75, "highest_filled_orbital": {"eV": 0.49, "percent_on_the_guest": 20}, "lowest_empty_orbital": {"eV": 2.18, "percent_on_the_guest": 39}}, "-2": {"nearest_atoms_Å": {"P": [2.37, 2.37, 2.37, 2.37]}, "guest_off_its_site_Å": 0.04, "largest_move_of_a_host_atom_Å": 0.22, "the_cell's_moment_μB": 2, "moment_on_the_guest_μB": 1.25, "highest_filled_orbital": {"eV": 1.01, "percent_on_the_guest": 40}, "lowest_empty_orbital": {"eV": 2.77, "percent_on_the_guest": 26}}}}}, "structure": {"host": {"relaxed_in": "r²SCAN", "relaxed_by": "our DFT code", "cell": {"a": 4.016, "c": 5.694}, "sites": [["In", "1a", 0, 0, 0], ["Al", "1c", 0.5, 0.5, 0.5], ["P", "2g", 0, 0.5, 0.2724]], "starting_structure": "a calculated one, made by putting other elements into a structure from the Materials Project or the Crystallography Open Database and relaxing it with the learned potential PET-OMat"}, "defect_in_r²SCAN": {"supercell_vectors_Å": [[-4.016, -8.033, -5.694], [4.016, -8.033, 5.694], [-8.033, 4.016, 5.694]], "the_16_nearest_atoms_from_the_guest_by_charge_Å": {"+2": [["P", 1.81, 0.0, -1.4], ["P", 0.01, -1.85, 1.37], ["P", -1.82, 0.01, -1.41], ["P", -0.01, 1.85, 1.37], ["Al", 2.04, 1.94, 2.8], ["Al", -2.03, -1.97, 2.8], ["Al", 2.06, -1.96, 2.8], ["Al", -2.04, 1.96, 2.82], ["Al", 1.95, -2.04, -2.82], ["Al", -1.93, 2.06, -2.84], ["In", -4.0, 0.02, 0.05], ["Al", -1.95, -2.04, -2.84], ["Al", 1.98, 2.05, -2.82], ["In", 4.03, -0.02, 0.01], ["In", 0.0, -4.05, -0.07], ["In", 0.03, 4.06, -0.06]], "+1": [["P", -1.78, -0.01, -1.48], ["P", 1.78, -0.01, -1.48], ["P", 0.0, -1.81, 1.45], ["P", 0.0, 1.81, 1.46], ["In", -3.93, 0.0, 0.02], ["In", 3.94, -0.02, -0.01], ["In", 0.03, 3.96, -0.02], ["In", 0.0, -3.97, -0.03], ["Al", -2.01, -1.97, 2.83], ["Al", 2.02, 1.96, 2.84], ["Al", -1.94, 2.03, -2.85], ["Al", 2.03, -1.97, 2.84], ["Al", -2.02, 1.96, 2.85], ["Al", 1.97, 2.01, -2.85], ["Al", 1.96, -2.03, -2.87], ["Al", -1.95, -2.04, -2.86]], "0, not settled": [["P", 0.02, -1.77, 1.5], ["P", 0.02, 1.75, 1.53], ["P", -1.74, -0.04, -1.54], ["P", 1.75, -0.05, -1.54], ["In", -3.85, -0.03, -0.02], ["In", 0.04, 3.87, 0.01], ["In", 3.88, -0.03, -0.04], ["In", 0.0, -3.91, 0.01], ["Al", -1.94, 1.98, -2.87], ["Al", -1.98, -1.98, 2.85], ["Al", 1.97, 1.96, -2.87], ["Al", -1.99, 1.95, 2.87], ["Al", 2.02, 1.95, 2.88], ["Al", 2.01, -1.99, 2.87], ["Al", -1.95, -2.05, -2.88], ["Al", 1.97, -2.03, -2.9]], "-1, not settled": [["P", -0.05, -1.74, 1.52], ["P", 0.04, 1.76, 1.49], ["P", -1.81, -0.03, -1.52], ["P", 1.8, 0.06, -1.54], ["In", -0.03, -3.86, 0.02], ["In", 0.02, 3.88, 0.0], ["In", 3.9, 0.03, -0.08], ["In", -3.9, 0.0, -0.05], ["Al", 1.96, -1.95, 2.84], ["Al", -1.97, 1.97, 2.82], ["Al", -1.97, 1.96, -2.85], ["Al", 1.97, -1.93, -2.87], ["Al", -2.01, -1.97, 2.85], ["Al", 2.0, 2.01, 2.84], ["Al", -1.99, -1.98, -2.87], ["Al", 2.0, 1.99, -2.89]], "-2, not settled": [["P", -0.04, -1.8, 1.5], ["P", -0.03, 1.81, 1.49], ["P", -1.81, 0.0, -1.49], ["P", 1.78, -0.01, -1.53], ["In", 3.86, 0.01, -0.07], ["In", -0.04, -3.89, 0.05], ["In", -0.02, 3.9, 0.05], ["In", -3.91, 0.0, -0.05], ["Al", 1.92, -2.0, 2.83], ["Al", 1.92, 2.01, 2.83], ["Al", 1.96, 1.95, -2.85], ["Al", -2.01, -1.95, -2.82], ["Al", -2.02, 1.95, -2.82], ["Al", -1.98, -1.99, 2.83], ["Al", -1.98, 2.01, 2.82], ["Al", 1.97, -1.96, -2.86]]}}}, "notes": {"on all the methods": ["Charges from +2 to −4 were calculated, in a supercell of 48 atoms whose images lie 10.6 Å apart. There, at one mean-value k-point, away from Γ, VASP relaxed 50 defect structures with PBEsol, and then, with r²SCAN, the best at each charge that the defect held. A relaxation stops, often at its first step in the second functional, once it is predicted to gain under 4 meV more in the first or 8 meV in the second (16 after its first step), and that gain is counted. One that runs out of steps may have up to 50 meV left. The size correction (after Kumagai and Oba) uses a static permittivity of 10.9 to 11.0 by axis. Of the structures in PBEsol, 24 began from random distortions, at charges of +2, +1, 0, −1, −2 and −3. Where PBEsol left other forms near the best there, the lowest few were relaxed in r²SCAN too. That stage found no clearly lower state that is counted.", "An electron that might trap itself beside it wasn't sought.", "Only the nearest neighbours are listed, so longer bonds may be left out.", "Every value leaves out spin–orbit coupling, which in r²SCAN narrows the host's gap by 0.05 eV (3%).", "The host was relaxed with its symmetry kept. On a coarser k-mesh that both codes took, VASP's gap with the supercell's PAW files differs from our DFT code's in HSE06 by +0.003 eV (+0.1%), and in DD-RSH-CAM by +0.011 eV (+0.5%).", "DD-RSH-CAM's share of exact exchange comes from the electronic permittivity in r²SCAN, and wasn't made self-consistent. Fitted to the screening in the random-phase approximation on r²SCAN's bands, its inverse range is 1.22 Å⁻¹.", "The search can still miss a lower structure. In 91 settled defects of a random sample, twelve further random starting structures at each charge that they held lowered the least energy at some Fermi level by over 0.1 eV in 11, in r²SCAN's first supercell. The median of those falls was 0.4 eV (17% of the gap), and the largest 1.9 eV. Counting unstable charges too, 27 of 424 states fell by over 0.1 eV. This record's values include no such further random structures.", "To scale any error here, 0.1 eV is 4.4% of this crystal's gap in HSE06. The tests and other runs of ours that the methods' notes cite mostly used earlier builds of the programs."], "on r²SCAN": ["Aligned by the mean electrostatic potential, HSE06's valence-band top lies 0.27 eV below r²SCAN's, and its conduction-band bottom 0.08 eV above r²SCAN's, whose gap is 1.92 eV with the supercell's settings. Unless it is said below, a deep level stays put while those edges move, so its depth changes by that edge's shift.", "With r²SCAN, VASP also relaxed the states that are stable or nearly so in a larger supercell, of 96 atoms whose images lie 13.9 Å apart, and corrected them likewise. That changed their energies by −0.03 eV at +2, +0.11 eV at +1, +0.13 eV at +1 with the hole trapped, +0.19 eV at 0, +0.11 eV at −1 and +0.04 eV at −2. The results include those changes, while the structures and the relaxation that follows a capture are the first cell's. Any other charge takes the change of the nearest one that was repeated without a trapped carrier. Counting from the valence-band top, the first cell alone gave (+2/+1) at 0.03 eV; (+1/0) at 0.61 eV; (0/−1) at 1.36 eV; (−1/−2) at 1.95 eV. A still larger cell might move (+2/+1) and the formation energy by up to as much again, either way.", "At a charge of 0, it has 4 P at 2.33 Å, where In had 4 P at 2.54 Å. At a charge of −1, with one unpaired electron and 68% of the atoms' spin on one Rh, it has 4 P at 2.31 to 2.37 Å, where In had 4 P at 2.54 Å. At a charge of +1, with one unpaired electron and 66% of the atoms' spin on one Rh, it has 4 P at 2.32 Å, where In had 4 P at 2.54 Å. At a charge of +2, it has 4 P at 2.30 Å, where In had 4 P at 2.54 Å. At a charge of −2, with two unpaired electrons and 71% of the atoms' spin on one Rh, it has 4 P at 2.35 Å, where In had 4 P at 2.54 Å.", "These energies put the crystal 14 meV per atom above its competing phases of other formulas, which is within the functional's error, so it is taken as level with them, which narrows the chemical potentials' range or fixes them.", "Of that relaxation, 0.05 eV is the correction for the cell's size, mostly for the ions' polarisation beyond it. The motion and its forces are only those within the cell. By the forces that set off that motion, the phonons' mean energy is 34 meV, and so the Huang–Rhys factor is 4.4. That makes the band 0.17 eV wide at half its height in the cold, and 0.22 eV at 300 K. The two states' parabolas cross 2.1 eV up, which is the classical barrier to capture without light. Any error in HSE06's gap passes into these energies. Stiff modes rule the phonons' mean energy, so the Huang–Rhys factor is a lower bound. This isn't the light of a transition within Rh's own d or f shells, which wasn't calculated. In our tests of an earlier version of this method in GaN, emission peaks were 0.15 to 0.9 eV too low, or 4 to 26% of its gap.", "Where Rh has a partly filled d or f shell, its levels are less sure, since r²SCAN misplaces such a shell. The spin isn't settled, since in the first supercell, with two unpaired electrons the charge of 0 lies only about 0.12 eV higher than with none; and with three unpaired electrons the charge of −1 lies only about 0.02 eV higher than with one; and with no unpaired electrons the charge of −2 lies only about 0.12 eV higher than with two. That near the valence-band top, and at so high a charge, (+2/+1) may not lie in the gap at all, given the error of the correction for the cell's size.", "With the Fermi level at the valence-band top, the formation energy is 11.79 eV at a charge of −4. By these runs that charge is never stable, and in a larger cell the defect may not keep it.", "The size correction reaches 1.7 eV in the first supercell, so the energy at a charge of −3 is less sure. The level (+2/+1) lies inside r²SCAN's own valence band, and would leave the gap if it moved with that edge to HSE06's.", "The chemical potentials rest on energies at 0 K in r²SCAN, by our DFT code, of the elements, the host and any competing phases, each relaxed within its symmetry and searched for lower magnetic states in small cells. Those phases were picked from lists of known and predicted crystals by earlier calculations and learned potentials' estimates, so one may have been missed. Unmeasured cells that seem to be only the host with a little of the guest weren't counted."], "on HSE06": ["Our DFT code then relaxed the perfect cell and twelve of the defect's structures in HSE06, on the same lattice. The perfect cell's atoms hardly moved. The valence-band top and the gap of 2.27 eV are HSE06's by our DFT code for the crystal's own cell, whose atoms were relaxed likewise, but on a k-mesh and with its symmetry kept. That hardly changed the gap.", "At each structure's end our DFT code searched for a lower electronic state, with the net spin free. The atoms were held in that search, so it can miss a state that is lower only once they have moved. For the states that count it found none more than 0.03 eV lower.", "At a charge of −1 the defect was also relaxed from the structure and spin that it has in DD-RSH-CAM, which gave no clearly lower state that it holds tightly.", "With r²SCAN, VASP also relaxed the states that are stable or nearly so in a larger supercell, of 96 atoms whose images lie 13.9 Å apart, and corrected them likewise. That changed their energies by −0.03 eV at +2, +0.11 eV at +1, +0.19 eV at 0, +0.11 eV at −1 and +0.04 eV at −2. HSE06 wasn't run in that cell, and its energies at those charges are given the same changes. A still larger cell might move a level by up to as much again, either way. Any other charge takes the change of the nearest one that was repeated without a trapped carrier. Where its own hole is spread and not trapped, that state takes the change of the one without it.", "As the Fermi level rises through the gap, the defect's charge goes from +2 to +1, then 0, then −1, then −2. (+2/+1) lies 0.01 eV above the valence-band top and 2.26 eV below the conduction-band bottom. (+1/0) lies 0.56 eV above the valence-band top and 1.71 eV below the conduction-band bottom. (0/−1) lies 1.18 eV above the valence-band top and 1.09 eV below the conduction-band bottom. (−1/−2) lies 1.82 eV above the valence-band top and 0.45 eV below the conduction-band bottom.", "At a charge of 0, it has 4 P at 2.32 Å, where In had 4 P at 2.54 Å. At a charge of +1, with one unpaired electron and 47% of the atoms' spin on one Rh, it has 4 P at 2.32 Å, where In had 4 P at 2.54 Å. At a charge of −1, with one unpaired electron and 50% of the atoms' spin on one Rh, it has 4 P at 2.31 to 2.38 Å, where In had 4 P at 2.54 Å. At a charge of +2, it has 4 P at 2.29 Å, where In had 4 P at 2.54 Å. At a charge of −2, with two unpaired electrons and 54% of the atoms' spin on one Rh, it has 4 P at 2.36 Å, where In had 4 P at 2.54 Å.", "The defect's own relaxation in HSE06 gained 0.01 eV at +2, 0.01 eV at +1, 0.01 eV at 0, 0.01 eV at −1, 0.01 eV at −2, 0.01 eV at −3 and 0.01 eV at −4.", "At a charge of −1 the defect can capture a hole from the valence-band top, which frees 1.18 eV. The atoms then move, by 1.9 amu^½ Å in mass-weighted distance, and give 0.19 eV to phonons, so the emission peaks at 0.99 eV. Of that relaxation, 0.05 eV is the correction for the cell's size, mostly for the ions' polarisation beyond it. The motion and its forces are only those within the cell. By the forces that set off that motion, the phonons' mean energy is 35 meV, and so the Huang–Rhys factor is 5.4. That makes the band 0.19 eV wide at half its height in the cold, and 0.25 eV at 300 K. The two states' parabolas cross 1.3 eV up, which is the classical barrier to capture without light. Any error in HSE06's gap passes into these energies. Stiff modes rule the phonons' mean energy, so the Huang–Rhys factor is a lower bound. This isn't the light of a transition within Rh's own d or f shells, which wasn't calculated. This hybrid's light, as it's calculated here, wasn't checked against measurement.", "Where Rh has a partly filled d or f shell, its levels are less sure, since its starting structures and spins come from semilocal functionals, and a hybrid too can misplace such a shell. That near the valence-band top, and at so high a charge, (+2/+1) may not lie in the gap at all, given the error of the correction for the cell's size."], "on DD-RSH-CAM": ["Our DFT code then relaxed the perfect cell and eleven of the defect's structures in DD-RSH-CAM, on the same lattice. The perfect cell's atoms moved by up to 0.01 Å, which gained 0.00 eV, and the defect's structures were given the same moves beforehand. The valence-band top and the gap of 2.38 eV are DD-RSH-CAM's by our DFT code for the crystal's own cell, whose atoms were relaxed likewise, but on a k-mesh and with its symmetry kept. That hardly changed the gap. DD-RSH-CAM's share of exact exchange falls from 100% at short range to 12% at long range, which is the inverse of the crystal's electronic permittivity, and is half way between at 0.4 Å.", "At each structure's end our DFT code searched for a lower electronic state, with the net spin free. The atoms were held in that search, so it can miss a state that is lower only once they have moved. For the states that count it found none more than 0.03 eV lower.", "With r²SCAN, VASP also relaxed the states that are stable or nearly so in a larger supercell, of 96 atoms whose images lie 13.9 Å apart, and corrected them likewise. That changed their energies by −0.03 eV at +2, +0.11 eV at +1, +0.19 eV at 0, +0.11 eV at −1 and +0.04 eV at −2. DD-RSH-CAM wasn't run in that cell, and its energies at those charges are given the same changes. A still larger cell might move a level by up to as much again, either way. Any other charge takes the change of the nearest one that was repeated without a trapped carrier. Where its own hole is spread and not trapped, that state takes the change of the one without it.", "As the Fermi level rises through the gap, the defect's charge goes from +2 to +1, then 0, then −1, then −2. (+2/+1) lies 0.05 eV above the valence-band top and 2.33 eV below the conduction-band bottom. (+1/0) lies 0.64 eV above the valence-band top and 1.74 eV below the conduction-band bottom. (0/−1) lies 1.02 eV above the valence-band top and 1.36 eV below the conduction-band bottom. (−1/−2) lies 1.99 eV above the valence-band top and 0.39 eV below the conduction-band bottom.", "That puts (+2/+1) 2.10 eV, (+1/0) 1.57 eV, (0/−1) 1.00 eV and (−1/−2) 0.39 eV below HSE06's conduction-band bottom.", "At a charge of 0, it has 4 P at 2.32 Å, where In had 4 P at 2.54 Å. At a charge of +1, with one unpaired electron and 56% of the atoms' spin on one Rh, it has 4 P at 2.31 Å, where In had 4 P at 2.54 Å. At a charge of −1, with three unpaired electrons and 58% of the atoms' spin on one Rh, it has 4 P at 2.39 Å, where In had 4 P at 2.54 Å. At a charge of +2, it has 4 P at 2.28 Å, where In had 4 P at 2.54 Å. At a charge of −2, with two unpaired electrons and 62% of the atoms' spin on one Rh, it has 4 P at 2.37 Å, where In had 4 P at 2.54 Å.", "The defect's own relaxation in DD-RSH-CAM gained 0.02 eV at +2, 0.01 eV at +1, 0.01 eV at 0, 0.02 eV at −1, 0.03 eV at −2, 0.01 eV at −3 and 0.02 eV at −4.", "At a charge of +1 the defect can capture an electron from the conduction-band bottom, which frees 1.74 eV. The atoms then move, by 2.4 amu^½ Å in mass-weighted distance, and give 0.19 eV to phonons, so the emission peaks at 1.55 eV. Of that relaxation, 0.05 eV is the correction for the cell's size, mostly for the ions' polarisation beyond it. The motion and its forces are only those within the cell. By the forces that set off that motion, the phonons' mean energy is 33 meV, and so the Huang–Rhys factor is 5.8. That makes the band 0.18 eV wide at half its height in the cold, and 0.25 eV at 300 K. The two states' parabolas cross 3.2 eV up, which is the classical barrier to capture without light. Any error in DD-RSH-CAM's gap passes into these energies. Stiff modes rule the phonons' mean energy, so the Huang–Rhys factor is a lower bound. This isn't the light of a transition within Rh's own d or f shells, which wasn't calculated. This hybrid's light, as it's calculated here, wasn't checked against measurement.", "Where Rh has a partly filled d or f shell, its levels are less sure, since its starting structures and spins come from semilocal functionals, and a hybrid too can misplace such a shell. That near the valence-band top, and at so high a charge, (+2/+1) may not lie in the gap at all, given the error of the correction for the cell's size."]}, "run_times": ["HSE06 single point, with a search for lower states, in our DFT code, 2 runs (48 atoms): 249 to 331 s each on 8 vCPUs (Intel Xeon).", "HSE06 relaxation, with a search for lower states, in our DFT code, 13 runs (48 atoms): 124 to 927 s each on 8 vCPUs (AMD EPYC, Intel Xeon).", "HSE06 band edges of the host in our DFT code, 2 runs (4 atoms): 5 to 6 s each on 16 vCPUs (AMD EPYC).", "HSE06 relaxation of the host's own cell in our DFT code (4 atoms): 10 s on 8 vCPUs (Intel Xeon).", "DD-RSH-CAM single point, with a search for lower states, in our DFT code, 2 runs (48 atoms): 90 to 265 s each on 8 vCPUs (AMD EPYC, Intel Xeon).", "DD-RSH-CAM relaxation, with a search for lower states, in our DFT code, 12 runs (48 atoms): 183 to 2,278 s each on 8 vCPUs (AMD EPYC, Intel Xeon).", "DD-RSH-CAM band edges of the host in our DFT code, 2 runs (4 atoms): 6 to 7 s each on 16 vCPUs (AMD EPYC).", "DD-RSH-CAM relaxation of the host's own cell in our DFT code (4 atoms): 28 s on 8 vCPUs (Intel Xeon).", "HSE06 single point of a reference in our DFT code, 2 runs (1 atoms): 16 to 24 s each on 8 vCPUs (AMD EPYC).", "r²SCAN single point, with a search for lower states, in our DFT code, 6 runs (48 atoms): 27 to 205 s each on 8 vCPUs (AMD EPYC, Intel Xeon).", "r²SCAN single point of a reference in our DFT code, 2 runs (1 atoms): 5 to 12 s each on 8 vCPUs (AMD EPYC, Intel Xeon).", "G₀W₀ of the host in our DFT code (4 atoms): 7 s on 16 vCPUs (AMD EPYC).", "G₀W₀ of a doped supercell in our DFT code, 2 runs (48 atoms): 72 to 77 s each on 16 vCPUs (AMD EPYC)."]}